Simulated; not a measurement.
{"formula": "PbPdO2", "space_group": "Imma", "property": "Seebeck coefficient against doping and temperature", "of": {"carriers": "holes"}, "method": {"name": "Boltzmann equation at a constant relaxation time, on r²SCAN's bands with spin–orbit coupling", "program": "The DFT code and BoltzTraP2 26.3.1", "known_error": "In our tests on six undoped semimetals at 300 K, it had the wrong sign in four, and missed the measured coefficients by 9 to 177 μV/K. In later tests with the DFT code on ScAs and WSi₂, whose bands overlap by over 1 eV, it had the right signs, and missed their small coefficients by up to 7 μV/K. In our tests on 18 doped crystals with gaps under 1 eV in r²SCAN, it missed 76 measured coefficients by 24 μV/K in the median, and nine in ten by under 100."}, "notes": ["BoltzTraP2 interpolated the bands from 165 k-points that symmetry leaves distinct, and misses further points near the edges by about 1 meV.", "Each mass is that of one parabolic band with as many holes and the same conductivity or Seebeck coefficient. Those are of the holes alone, and count the undoped crystal's own among them.", "The values without an axis are for grains of all orientations side by side.", "While one sign of carrier conducts, the coefficient depends on how the relaxation time changes with energy, and not on its length. The second set of values has scattering in proportion to the density of states, which in doped crystals missed measurements by more, nearly always falling short, and sometimes had the wrong sign. Among undoped semimetals it had the measured sign in CoSi, NbP, NbAs, TaAs and ScAs, but on r²SCAN's bands not in Fe₂VAl.", "Doping only moves the Fermi level in the static crystal's bands, which is crude at 10²¹ per cm³. Phonon drag and polarons are left out, and whether the crystal can be so doped or so heated isn't calculated."], "caution": "Some of these results are doubtful; see the notes after them.", "structure": {"cell": {"a": 5.465, "b": 9.458, "c": 4.711}, "sites": [["Pb", "4e", 0, 0.25, 0.4778], ["Pd", "4a", 0, 0, 0], ["O", "8g", 0.25, 0.5998, 0.25]], "relaxed_in": "r²SCAN", "starting_structure": "a measured one from the Crystallography Open Database"}, "values": {"net_doping_per_cm3": [1e+18, 1e+19, 1e+20, 1e+21], "seebeck_coefficient_microvolt_per_K": {"300 K": [39, 77, 61, null], "600 K": [23, 40, 98, null], "900 K": [11, 21, 86, null]}, "seebeck_coefficient_with_scattering_by_density_of_states_microvolt_per_K": {"300 K": [91, 89, 31, null], "600 K": [90, 89, 60, null], "900 K": [84, 83, 70, null]}, "seebeck_coefficient_by_axis_microvolt_per_K": {"a": {"300 K": [42, 74, 53, null], "600 K": [30, 44, 85, null], "900 K": [12, 20, 73, null]}, "b": {"300 K": [44, 83, 65, null], "600 K": [19, 38, 104, null], "900 K": [4, 14, 89, null]}, "c": {"300 K": [33, 75, 65, null], "600 K": [20, 39, 103, null], "900 K": [16, 26, 92, null]}}, "conductivity_over_relaxation_time_1e18_per_ohm_m_s": {"300 K": [1.1, 1.3, 5.5, null], "600 K": [2.9, 3.0, 5.6, null], "900 K": [5.5, 5.5, 7.0, null]}, "conductivity_over_relaxation_time_by_axis_1e18_per_ohm_m_s": {"a": {"300 K": [1.2, 1.4, 5.2, null], "600 K": [2.8, 2.9, 5.2, null], "900 K": [4.8, 4.9, 6.0, null]}, "b": {"300 K": [0.89, 1.0, 4.8, null], "600 K": [2.5, 2.6, 5.0, null], "900 K": [5.0, 5.0, 6.4, null]}, "c": {"300 K": [1.3, 1.4, 6.4, null], "600 K": [3.4, 3.5, 6.7, null], "900 K": [6.6, 6.7, 8.5, null]}}, "undoped_seebeck_coefficient_microvolt_per_K": {"300 K": 34, "600 K": 20, "900 K": 10}, "undoped_seebeck_coefficient_with_scattering_by_density_of_states_microvolt_per_K": {"300 K": 90, "600 K": 90, "900 K": 84}, "undoped_seebeck_coefficient_by_axis_microvolt_per_K": {"a": {"300 K": 37, "600 K": 28, "900 K": 11}, "b": {"300 K": 39, "600 K": 16, "900 K": 3}, "c": {"300 K": 28, "600 K": 18, "900 K": 15}}, "undoped_conductivity_over_relaxation_time_1e18_per_ohm_m_s": {"300 K": 1.1, "600 K": 2.9, "900 K": 5.5}, "undoped_conductivity_over_relaxation_time_by_axis_1e18_per_ohm_m_s": {"a": {"300 K": 1.2, "600 K": 2.8, "900 K": 4.8}, "b": {"300 K": 0.88, "600 K": 2.5, "900 K": 5.0}, "c": {"300 K": 1.2, "600 K": 3.4, "900 K": 6.6}}, "undoped_carriers_of_each_sign_per_cm3": {"300 K": 1.2e+19, "600 K": 3.5e+19, "900 K": 7.2e+19}, "fermi_level_below_the_valence_band_top_eV": {"300 K": [0.03, 0.04, 0.17, null], "600 K": [0.05, 0.06, 0.16, null], "900 K": [0.08, 0.09, 0.15, null]}, "conductivity_mass_in_electron_masses": {"300 K": [0.45, 0.45, 0.52, null], "600 K": [0.5, 0.51, 0.54, null], "900 K": [0.56, 0.56, 0.59, null]}, "seebeck_mass_in_electron_masses": {"300 K": [0.42, 0.43, 0.45, null], "600 K": [0.45, 0.45, 0.47, null], "900 K": [0.49, 0.49, 0.51, null]}, "highest_power_factor_over_relaxation_time_1e10_W_per_m_K2_s": {"300 K": 2.2, "600 K": 8.0, "900 K": 19}, "doping_at_that_power_factor_per_cm3": {"300 K": 6e+19, "600 K": 8e+20, "900 K": 9e+20}, "seebeck_coefficient_at_that_power_factor_microvolt_per_K": {"300 K": 82, "600 K": 52, "900 K": 79}, "with_a_coefficient_of_at_least_100_microvolt_per_K": {"highest_power_factor_over_relaxation_time_1e10_W_per_m_K2_s": {"900 K": 11}, "doping_at_that_power_factor_per_cm3": {"900 K": 2e+20}, "seebeck_coefficient_at_that_power_factor_microvolt_per_K": {"900 K": 100}}, "overlap_of_these_bands_eV": 0.01}, "ground_state": {"method": "r²SCAN", "program": "dft", "energy_above_hull_meV_per_atom": 0, "magnetic_order": "none"}, "notes_on_the_results": {"notes": ["The undoped crystal's own electrons and holes change the coefficient by 10 μV/K or more up to 10¹⁹ per cm³ at 300 K, up to 10²⁰ at 600 K and up to 10²⁰ at 900 K, and the second set's often at heavier doping and lower temperature too. Those values hang on the overlap, and on giving electrons and holes the same relaxation time. r²SCAN can close a real gap. HSE06 gives these bands a gap of 0.94 eV.", "The bands have an overlap of 0.01 eV, against a gap or overlap of under 0.05 eV without spin–orbit coupling. A narrow gap or an overlap can change much with the method, and these results with it.", "Within 0.3 eV of their top, the valence bands have maxima at the zone-boundary point k = (0, 1, 0) (one valley). Here k is in the reciprocal axes of the conventional cell. Valleys with a barrier of under 15 meV between them count as one.", "If the real crystal has a gap, even HSE06 may leave it too narrow or closed, since the structure was relaxed without one, which can move the bonds that set it.", "The undoped values hang on the overlap, and the coefficient above all on the assumption that electrons and holes have the same relaxation time.", "A null Seebeck coefficient at one doping is where the Fermi level would lie over 0.5 eV beyond the overlap, which wasn't calculated.", "The highest power factor is sought among the dopings of 10¹⁷ to 10²¹ per cm³ that give the coefficient the carriers' own sign, and leave the Fermi level within 0.5 eV of the overlap. At 600 and 900 K it is still rising at one of those limits. At 300, 600 and 900 K its coefficient is under 100 μV/K in size, so the carriers' own conduction of heat would leave a poor thermoelectric.", "The remaining notes are on the crystal's structure and ground state.", "The ground state's bands, in r²SCAN, touch or overlap only slightly, and that functional can close a real gap."]}, "run_times": {"this_property": ["r²SCAN+SOC single point with band energies, 3 runs (8 atoms, 432 k-points): from 13 s (bands at 25 k-points) to 22 s (bands at 122 k-points) on 16 vCPUs (AMD EPYC), summing to 51 s.", "BoltzTraP2, band interpolation and Boltzmann transport (8 atoms, 4 bands, 165 irreducible k-points): 4 s on 4 vCPUs (Intel Xeon).", "BoltzTraP2, band interpolation and search for valleys (8 atoms, 4 bands, 165 irreducible k-points): 2 s on 4 vCPUs (Intel Xeon).", "Together these used 14 vCPU-minutes."]}}